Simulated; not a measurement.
{"formula": "RbGeVBr6", "space_group": "P312", "property": "refractive index and optical absorption", "method": {"name": "r²SCAN+U+rVV10 by independent particles, moved to HSE06's gap, without excitons, local fields, phonons or spin–orbit coupling", "program": "dft", "known_error": "We have no test on magnets, and in our tests on 54 other crystals with direct gaps over 1.2 eV, it missed the refractive index measured below the gap by 3% on average."}, "notes": ["HSE06 can hold up moments and open a false gap in a compound that is really a metal, as many with one d electron or a mixed valence are.", "The onsets share the error of HSE06's gap. In our tests on 44 magnetic insulators of 3d metals, HSE06 missed the measured gap, mostly an edge of absorption, by 0.7 eV on average, and was usually too wide.", "Coordinates of k are in the reciprocal axes of the conventional cell.", "The remaining notes are on the crystal's structure and ground state.", "In our tests on five chlorides and bromides, the gap in r²SCAN with a U was up to 1.5 eV too narrow.", "r²SCAN+U+rVV10 can choose the wrong magnetic order, or give one to a crystal that really has none."], "caution": "Some of these results are doubtful; see the notes after them.", "values": {"refractive_index_at_long_wavelengths": 2.05, "electronic_permittivity": 4.19, "refractive_index_at_589_nm": 1.75, "refractive_index_at_589_nm_by_polarisation": {"across c": 1.63, "along c": 1.98}, "birefringence_at_long_wavelengths": 0.21, "birefringence_at_589_nm": 0.352, "abbe_number": null, "onset_of_direct_absorption_at_1_per_μm_eV": 1.67, "onset_above_band_gap_eV": 0.02, "onset_of_direct_absorption_at_10_per_μm_eV": 1.71, "direct_absorption_at_589_nm_per_μm": 1.7, "efficiency_of_an_ideal_solar_cell_0.5_μm_thick_by_direct_absorption_percent": 24.4}, "structure": {"cell": {"a": 6.908, "c": 7.431}, "sites": [["Rb", "1a", 0, 0, 0], ["Ge", "1d", "1/3", "2/3", 0.5], ["V", "1f", "2/3", "1/3", 0.5], ["Br", "6l", 0.3757, 0.0233, 0.2993]], "relaxed_in": "r²SCAN+U+rVV10 (U = 1 eV on V)", "starting_structure": "a calculated one from the Alexandria database"}, "ground_state": {"method": "r²SCAN+U+rVV10", "program": "dft", "energy_above_hull_meV_per_atom": 75, "magnetic_order": "ferromagnetic", "kind_of_order_is_decided_in_this_method": false}, "notes_on_the_results": {"notes": ["Every transition is moved up by 1.05 eV, which makes the least direct gap 1.67 eV, as in HSE06. That is also its band gap, to within 0.02 eV.", "The transition across r²SCAN+U+rVV10's least direct gap, at a point near k = (0.66, −0.32, 0.04), is weak: its Kane energy 2|p|²/m is 0.12 eV, as a mean over polarisations (0.18 across c and 0.00 along c). No transition at that point up to 3.0 eV higher has a mean Kane energy of 1 eV. But absorption is strong just above that gap, so the transition across the least direct gap doesn't describe the edge.", "Some polarisation reaches 1 per μm at 1.67 eV, and at 3.12 eV all of them do, a spread of 1.45 eV. By axis, it is first reached at 1.67 eV across c and 2.99 eV along c. In between, the strongest absorption falls back to 0.04 per μm, at 2.94 eV.", "Up to 9 eV, the mean ε₂, smoothed by 0.1 eV, has 9 peaks, of which the lowest in energy and the most prominent are 3.3 at 1.8 eV, 1.5 at 3.6 eV, 6.0 at 5.5 eV and 5.8 at 6.4 eV.", "Light of 589 nm lies above the direct gap, so the index there is the real part of a complex one, which we haven't tested and which can change fast with the wavelength. The mean index rises by 0.4988 from 656 to 486 nm, for an Abbe number of 1.5, which doesn't count, since the crystal absorbs at or near those wavelengths.", "Sunlight (AM1.5G) offers 24.0 mA/cm² above the band gap of 1.65 eV, of which a film 500 nm thick on a mirror, with no reflection at its front, absorbs 19.7. With only the radiative loss of a perfect absorber with that gap, a film's efficiency would be 24.4%. That is as uncertain as the absorption near the edge.", "The shift exceeds the gap that it corrects, so the strength of the absorption near the edge is uncertain. Where that absorption is strong, the index is uncertain too, even at long wavelengths. In a magnet one shift for all transitions is crude, and those within an ion's own shell, which colour many such crystals, are missing.", "The remaining notes are on the crystal's structure and ground state.", "The magnetic order is undecided, since the lowest states are too close to rank with confidence."]}, "run_times": {"this_property": ["HSE06 single point with band energies (9 atoms, 3×3×3 k-mesh, bands at 6 k-points, spin-polarised): 67 s on 16 vCPUs (AMD EPYC).", "r²SCAN+U+rVV10 single point with independent-particle optics (9 atoms, 150 k-points, 75-point k-mesh for the optics, 98 bands, k·p interpolation between the k-points, spin-polarised): 1.8 min on 4 vCPUs (Intel Xeon).", "r²SCAN+U+rVV10 single point with independent-particle optics (9 atoms, 150 k-points, 1 k-point for the optics, 21 empty bands, spin-polarised): 32 s on 16 vCPUs (Intel Xeon).", "Together these used 34 vCPU-minutes."]}}